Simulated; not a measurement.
{"guest": "F", "face": "Ni(111)", "about": "F on the face and between the atoms under it. That bears on whether it gathers at the face of a growing film of Ni, or is buried in it.", "coverage": "1 F atom in the cell, or 2.1 on each nm²", "method": "Plane-wave PAW DFT in VASP 6.6.1, with its usual datasets at 450 eV. rev-vdW-DF2 made the structures, from the proposals of the learned potential PET-MAD. RPBE, BEEF-vdW and r²SCAN+rVV10 are single points on those, with all lengths scaled to each one's own lattice. The face is an ideal one, in a small cell with no other defect, and energies are electronic unless they say otherwise. The slab is Ni54, 10.1 Å thick with its lowest 18 atoms held, in a cell of 0.48 nm² by 23.6 Å. Its k-mesh is 3×3 for structures and 5×5 for energies, which are extrapolated from a Gaussian smearing of 0.2 eV, and have a dipole correction. The slab is a ferromagnet in every run, and rev-vdW-DF2's nonlocal term has its form for spin. Against rev-vdW-DF2's, lengths are +1.8% in RPBE, +1.2% in BEEF-vdW, -0.6% in r²SCAN+rVV10. A depth is measured from the surface that a ball of radius 4 Å traces as it rolls over the film's nuclei. An atom is on the face where that is negative, shallow down to 2.15 Å, and deep from there to 4.3 Å.", "search": "PET-MAD relaxed 64 starts of the atom, on the face and under it, and found 9 minima that leave the other atoms on their sites. DFT relaxed the lowest few of each zone, and also started in up to three shallow holes where PET-MAD has no minimum. A zone's state is the lowest that ended there. Any structure in which whole planes of the film had slid was set aside, even if lower, since these values are for the unfaulted film. PET-MAD then tried 36 bands between near minima, and 48 pushes of the atom. A top is the highest saddle that DFT converged on the lowest route that was found between two states, and was followed down on both sides. A route may begin at any site on the face whose depth is less than −0.8 Å, since moves along the face are taken to be easier. A lower state or route may exist, and a hop this near the face needn't have the bulk's barrier. Last, as a test, each buried state with a film atom over 0.6 Å off its clean site was shaken at random, by about 0.08 Å an atom, and relaxed again. One such shake can miss an unstable state.", "known_errors": ["Our check against measurements, mostly quoted ones, had only lone atoms in pure metals, with no halogen and only two on a lattice site. It added the interstitials' zero-point energies. For the deepest H's energy against the enthalpy of solution in the bulk, in 14 cases (H), rev-vdW-DF2 was off by a mean 0.11 eV (24% of their mean size), and by 21% in the changes between them, which met our mark. The first figure is 42% in RPBE, 52% in BEEF-vdW and 23% in r²SCAN+rVV10. For the face's state against the deepest, beside the enthalpy of segregation, in 15 cases (C, S, Si and H), rev-vdW-DF2 was off by a mean 0.29 eV (23% of their mean size), and by 56% in the changes between them, which missed our mark. The first figure is 25% in RPBE, 25% in BEEF-vdW and 30% in r²SCAN+rVV10. Those on a lattice site were off by 0.70 eV (50%) and 0.75 eV (79%), against measurements that we had marked beforehand as weak.", "For the barriers against measured ones, most of which are of diffusion in the bulk and were set beside the inner hop's, in 15 cases (C, H, N and O), rev-vdW-DF2 was off by a mean 0.24 eV (18% of their mean size), and by 34% in the changes between them, which missed our mark. The first figure is 17% in RPBE, 19% in BEEF-vdW and 19% in r²SCAN+rVV10.", "In random samples, the differences between a case's states and tops moved by a mean 0.01 eV (1% of their mean size) and at most 0.10 eV, in 174 cases, with two more k-points each way in rev-vdW-DF2. Lone atoms' formation energies then moved by a mean 0.01 eV (1% of their mean size) and at most 0.14 eV, in 171 cases. The Bader charges' grid wasn't tested.", "Our DFT code, a second code with its own datasets, differed on the energies between states and tops by a mean 0.02 eV (1% of their mean size) and at most 0.14 eV, in 122 cases, and in r²SCAN+rVV10 by a mean 0.02 eV (1% of their mean size) and at most 0.15 eV, in 122 cases. It didn't repeat the formation energies.", "On lattice sites, a larger slab moved those differences in rev-vdW-DF2 by a mean 0.11 eV (13% of their mean size) and at most 0.53 eV, in 18 cases, and the formation energies by a mean 0.09 eV (5% of their mean size) and at most 0.59 eV, in 20 cases.", "Between the atoms, a larger slab moved those differences in rev-vdW-DF2 by a mean 0.08 eV (4% of their mean size) and at most 0.37 eV, in 9 cases, and the formation energies by a mean 0.05 eV (4% of their mean size) and at most 0.20 eV, in 9 cases.", "With three times the starts, on the same potential, 1 of 119 states and 1 of 15 tops were new or over 0.05 eV lower."], "states": {"on the face": {"formation_energy_eV": {"from": "HF less ½ H2, in the gas", "rev-vdW-DF2": -0.32, "RPBE": -0.07, "BEEF-vdW": -0.29, "r²SCAN+rVV10": -0.64, "range": "0.57 eV, 173% of their mean size", "signs": "agree"}, "in_rev-vdW-DF2": {"depth_Å": -1.68, "height_over_the_clean_face's_outermost_atoms_Å": 1.46, "nearest_neighbours_Å": {"Ni": [2.04, 2.04, 2.04]}, "bader_charge_e": -0.65, "largest_move_of_a_film_atom_Å": 0.06, "strain_energy_of_the_film_without_its_guests_on_the_structures_mesh_eV": 0.07, "change_of_the_cell's_moment_μB": 0.4, "wavenumbers_cm-1": "161 174 329", "it_and_its_neighbours_Å": "F 0.00 0.00 1.46; Ni 0.00 -1.47 0.04; Ni -1.28 0.74 0.04; Ni 1.28 0.74 0.04"}}, "shallow": "No minimum was found that leaves the other atoms on their sites. DFT's starts there ended 2 on the face.", "deep": {"formation_energy_eV": {"from": "HF less ½ H2, in the gas", "rev-vdW-DF2": 3.96, "RPBE": 4.16, "BEEF-vdW": 3.8, "r²SCAN+rVV10": 4.0, "range": "0.36 eV, 9% of their mean size", "signs": "agree"}, "energy_over_that_on_the_face_eV": {"rev-vdW-DF2": 4.28, "RPBE": 4.23, "BEEF-vdW": 4.1, "r²SCAN+rVV10": 4.65, "range": "0.55 eV, 13% of their mean size", "signs": "agree"}, "in_rev-vdW-DF2": {"depth_Å": 2.38, "height_over_the_clean_face's_outermost_atoms_Å": -2.29, "nearest_neighbours_Å": {"Ni": [1.99, 2.07, 2.16, 2.16]}, "bader_charge_e": -0.72, "largest_move_of_a_film_atom_Å": 1.47, "strain_energy_of_the_film_without_its_guests_on_the_structures_mesh_eV": 2.72, "change_of_the_cell's_moment_μB": 0.5, "wavenumbers_cm-1": "151 157 319", "it_and_its_neighbours_Å": "F 0.00 0.00 -2.29; Ni 1.06 -0.61 -0.72; Ni -0.84 0.49 -4.12; Ni -0.84 1.95 -1.90; Ni -2.11 -0.25 -1.90"}}}, "barriers": {"from the face to the deep state": "Unknown, which doesn't show that it's high. The search hadn't ended after 89 DFT calculations."}, "notes_on_the_results": {"doubts": ["The deep state has one of the film's atoms 1.5 Å off its site, so its energy includes that rearrangement."]}, "run_times": ["rev-vdW-DF2 single points on a crystal at several volumes in VASP (1 atoms): 356 s on 16 vCPUs (AMD EPYC).", "RPBE single points on a crystal at several volumes in VASP (1 atoms): 41 s on 16 vCPUs (AMD EPYC).", "BEEF-vdW single points on a crystal at several volumes in VASP (1 atoms): 380 s on 16 vCPUs (AMD EPYC).", "r²SCAN+rVV10 single points on a crystal at several volumes in VASP (1 atoms): 106 s on 16 vCPUs (AMD EPYC).", "a search with the learned potential PET-MAD, 4 runs (54 to 55 atoms): 28 to 2,736 s each on 16 vCPUs (AMD EPYC, Intel Xeon).", "rev-vdW-DF2 relaxation of a slab in VASP, with the learned potential PET-MAD choosing the steps, 13 runs (54 to 55 atoms): 865 to 11,817 s each on 16 vCPUs (AMD EPYC, Intel Xeon).", "rev-vdW-DF2 single point on a slab in VASP, with Bader's charges by critic2, 5 runs (54 to 55 atoms): 1,481 to 4,289 s each on 16 vCPUs (AMD EPYC, Intel Xeon).", "RPBE, BEEF-vdW and r²SCAN+rVV10 single points on a slab in VASP, 3 runs (54 to 55 atoms): 9,287 to 14,906 s each on 16 vCPUs (AMD EPYC).", "rev-vdW-DF2 test for spin, force constants of a guest, and single point without it in VASP, 2 runs (55 atoms): 3,331 to 3,413 s each on 16 vCPUs (AMD EPYC).", "rev-vdW-DF2 search for a saddle in VASP, with the learned potential PET-MAD choosing the steps, 4 runs (55 atoms): 3,353 to 14,464 s each on 16 vCPUs (AMD EPYC, Intel Xeon).", "rev-vdW-DF2 band between two minima in VASP, with the learned potential PET-MAD choosing the steps, 4 runs (55 atoms): 5,309 to 29,274 s each on 32 vCPUs (AMD EPYC, Intel Xeon).", "rev-vdW-DF2 relaxations from a saddle's two sides in VASP, with the learned potential PET-MAD choosing the steps, 2 runs (55 atoms): 7,686 to 12,934 s each on 16 vCPUs (AMD EPYC, Intel Xeon).", "rev-vdW-DF2 relaxation of a molecule, and its single points in four functionals, in VASP, 2 runs (2 atoms): 132 to 278 s each on 16 vCPUs (AMD EPYC, Intel Xeon)."]}